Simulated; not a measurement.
{"formula": "C26H20B2Cl2N4O4", "space_group": "P-1", "property": "refractive index and optical absorption", "method": {"name": "r²SCAN+rVV10 by independent particles, moved to HSE06's gap, without excitons, local fields, phonons or spin–orbit coupling", "program": "dft", "known_error": "In our tests on three crystals of molecules or rare-gas atoms the refractive index was 6 to 9% too high, partly because their relaxed cells are denser than the measured ones."}, "notes": ["Local fields, which are strong in a molecule or a molecular ion, would lower the index most along its bonds, and can halve the birefringence, though they hardly changed a carbonate's.", "The onsets rest on HSE06's gap, which is too narrow in such crystals, and leave out excitons, which lower a real edge and so take back much of that error, or reverse it. In our two tests, that gap lay 0.3 and 0.4 eV above the measured edge of absorption.", "Coordinates of k are in the reciprocal axes of the conventional cell."], "caution": "Some of these results are doubtful; see the notes after them.", "structure": {"cell": {"a": 6.608, "b": 9.403, "c": 10.296, "alpha": 111.38, "beta": 92.48, "gamma": 98.26}, "sites": [["C", "2i", 0.0163, 0.1978, 0.1339], ["C", "2i", 0.0407, 0.7252, 0.734], ["C", "2i", 0.0794, 0.0272, 0.5579], ["C", "2i", 0.0875, 0.7752, 0.3229], ["C", "2i", 0.1025, 0.6412, 0.204], ["C", "2i", 0.1263, 0.8399, 0.9816], ["C", "2i", 0.2344, 0.6853, 0.7147], ["C", "2i", 0.2492, 0.8316, 0.4387], ["C", "2i", 0.2701, 0.5703, 0.1981], ["C", "2i", 0.3237, 0.8026, 0.9678], ["C", "2i", 0.3737, 0.7247, 0.8323], ["C", "2i", 0.4199, 0.7537, 0.4286], ["C", "2i", 0.4302, 0.6279, 0.311], ["H", "2i", 0.021, 0.4005, 0.8806], ["H", "2i", 0.0821, 0.8996, 0.0852], ["H", "2i", 0.1683, 0.1682, 0.121], ["H", "2i", 0.2745, 0.6255, 0.6102], ["H", "2i", 0.2841, 0.4691, 0.1067], ["H", "2i", 0.2569, 0.1954, 0.8297], ["H", "2i", 0.4374, 0.4298, 0.6983], ["H", "2i", 0.4468, 0.019, 0.7003], ["H", "2i", 0.4611, 0.2022, 0.484], ["H", "2i", 0.5263, 0.6958, 0.8178], ["B", "2i", 0.4824, 0.8473, 0.0998], ["O", "2i", 0.3483, 0.2234, 0.9163], ["O", "2i", 0.4421, 0.9528, 0.2236], ["N", "2i", 0.072, 0.1521, 0.6733], ["N", "2i", 0.2415, 0.9552, 0.5532], ["Cl", "2i", 0.1384, 0.3248, 0.4119]], "relaxed_in": "r²SCAN+rVV10", "starting_structure": "a measured one from the Crystallography Open Database"}, "values": {"refractive_index_at_long_wavelengths": 1.95, "electronic_permittivity": 3.82, "refractive_index_at_589_nm": 2.17, "refractive_index_at_589_nm_by_polarisation": {"at 40° from b": 1.58, "at 45° from c": 2.1, "at 50° from a": 2.68}, "birefringence_at_long_wavelengths": 0.719, "birefringence_at_589_nm": 1.093, "abbe_number": null, "onset_of_direct_absorption_at_1_per_μm_eV": 1.92, "onset_above_band_gap_eV": 0.03, "onset_of_direct_absorption_at_10_per_μm_eV": 2.91, "direct_absorption_at_589_nm_per_μm": 1.1, "efficiency_of_an_ideal_solar_cell_0.5_μm_thick_by_direct_absorption_percent": 20.6}, "ground_state": {"method": "r²SCAN+rVV10", "program": "dft", "energy_above_hull_meV_per_atom": 270, "magnetic_order": "none"}, "notes_on_the_results": {"notes": ["Every transition is moved up by 0.60 eV, which makes the least direct gap 1.89 eV, as in HSE06. That is also its band gap.", "The transition across r²SCAN+rVV10's least direct gap, at the zone-boundary point k = (0.5, 0, −0.5), is weak: its Kane energy 2|p|²/m is 0.05 eV, as a mean over polarisations. The first transition at that point whose mean Kane energy is 1 eV or more lies 1.05 eV higher.", "Some polarisation reaches 1 per μm at 1.89 eV, and at 2.38 eV all of them do, a spread of 0.49 eV. The first polarisation lies at 45° from a and the last at 39° from c, 88° apart.", "Up to 9 eV, the mean ε₂, smoothed by 0.1 eV, has 5 peaks, of which the lowest in energy and the most prominent are 0.81 at 2.5 eV, 7.9 at 3.0 eV, 0.65 at 3.6 eV and 4.4 at 5.0 eV.", "Light of 589 nm lies above the direct gap, so the index there is the real part of a complex one, which we haven't tested and which can change fast with the wavelength. The mean index rises by 0.1126 from 656 to 486 nm, for an Abbe number of 10.4, which doesn't count, since the crystal absorbs at or near those wavelengths.", "Sunlight (AM1.5G) offers 17.2 mA/cm² above the band gap of 1.89 eV, of which a film 500 nm thick on a mirror, with no reflection at its front, absorbs 14.1. With only the radiative loss of a perfect absorber with that gap, a film's efficiency would be 20.6%.", "The remaining notes are on the crystal's structure and ground state.", "Its volume ends 7% smaller than in the measured structure from which it began. The calculation leaves out thermal and zero-point expansion.", "In our tests on crystals of molecules, so narrow a gap in r²SCAN+rVV10 was typically 25 to 40% narrower than HSE06's, which may itself be too narrow."]}, "run_times": {"this_property": ["HSE06 single point with band energies (58 atoms, 24 k-points, bands at 4 k-points): 33 s on 32 vCPUs (AMD EPYC).", "r²SCAN+rVV10 single point with independent-particle optics (58 atoms, 36 k-points, 18-point k-mesh for the optics, 235 bands, k·p interpolation between the k-points): 48 s on 16 vCPUs (AMD EPYC).", "r²SCAN+rVV10 single point with independent-particle optics (58 atoms, 36 k-points, 1 k-point for the optics, 70 empty bands): 26 s on 16 vCPUs (AMD EPYC).", "Together these used 37 vCPU-minutes."]}}